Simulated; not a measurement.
{"formula": "BaFe2Al9", "space_group": "P6/mmm", "property": "altermagnetism and spin splitting", "method": {"name": "r²SCAN", "program": "dft", "known_error": "Its classing of a given order agreed with a second analysis for all 137 antiferromagnets in our tests, so it is as sure as the calculated order and structure."}, "notes": ["In the calculated order, spins are opposed in all of the Fe–Fe pairs at 3.94 Å and in none at 4.61 Å. The real crystal's pattern can be another.", "The remaining notes are on the crystal's structure and ground state.", "r²SCAN can give a metal moments that are too large, or that the real one lacks, and can choose the wrong order."], "structure": {"cell": {"a": 7.979, "c": 3.936}, "sites": [["Ba", "1a", 0, 0, 0], ["Fe", "2c", "1/3", "2/3", 0], ["Al", "3f", 0.5, 0, 0], ["Al", "6m", 0.2169, 0.4338, 0.5]], "relaxed_in": "r²SCAN", "starting_structure": "a calculated one from the Materials Project"}, "values": {"is_altermagnet": false, "largest_spin_moment_within_a_sphere_μB": 1.19}, "ground_state": {"method": "r²SCAN", "program": "dft", "energy_above_hull_meV_per_atom": 0, "magnetic_order": "antiferromagnetic"}, "notes_on_the_results": {"notes": ["It isn't an altermagnet, since a translation takes one spin's atoms to the other's, which makes the two spins' bands the same at every k-point. None of the orders that were searched is one."]}}